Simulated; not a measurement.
{"formula": "C6H5IN2O2", "space_group": "P-1", "property": "refractive index and optical absorption", "method": {"name": "r²SCAN+rVV10 by independent particles, moved to HSE06's gap, without excitons, local fields, phonons or spin–orbit coupling", "program": "dft", "known_error": "In our tests on three crystals of molecules or rare-gas atoms the refractive index was 6 to 9% too high, partly because their relaxed cells are denser than the measured ones."}, "notes": ["Local fields, which are strong in a molecule or a molecular ion, would lower the index most along its bonds, and can halve the birefringence, though they hardly changed a carbonate's. If p, d or f levels of I form a band edge, spin–orbit coupling mixes them, which can brighten a weak or forbidden transition, though not one that parity forbids, and can shrink the spread between polarisations.", "The onsets rest on HSE06's gap, which is too narrow in such crystals, and leave out excitons, which lower a real edge and so take back much of that error, or reverse it. In our two tests, that gap lay 0.3 and 0.4 eV above the measured edge of absorption.", "Coordinates of k are in the reciprocal axes of the conventional cell."], "caution": "The crystal's structure or ground state is in some doubt; see the notes after the results.", "values": {"refractive_index_at_long_wavelengths": 1.99, "electronic_permittivity": 3.95, "refractive_index_at_589_nm": 2.2, "refractive_index_at_589_nm_by_polarisation": {"at 18° from b": 1.65, "at 49° from c": 2.18, "at 45° from c": 2.66}, "birefringence_at_long_wavelengths": 0.685, "birefringence_at_589_nm": 1.011, "abbe_number": null, "onset_of_direct_absorption_at_1_per_μm_eV": 2.38, "onset_above_band_gap_eV": 0.06, "onset_of_direct_absorption_at_10_per_μm_eV": 2.44, "direct_absorption_at_589_nm_per_μm": 0, "efficiency_of_an_ideal_solar_cell_0.5_μm_thick_by_direct_absorption_percent": 13.5}, "structure": {"cell": {"a": 6.287, "b": 7.371, "c": 8.197, "alpha": 73.13, "beta": 85.88, "gamma": 86.13}, "sites": [["C", "2i", 0.0569, 0.1697, 0.1516], ["C", "2i", 0.0642, 0.6661, 0.1897], ["C", "2i", 0.1351, 0.2434, 0.848], ["C", "2i", 0.1444, 0.736, 0.886], ["C", "2i", 0.1981, 0.1633, 0.0132], ["C", "2i", 0.2029, 0.6562, 0.053], ["H", "2i", 0.0505, 0.1359, 0.408], ["H", "2i", 0.1085, 0.606, 0.3203], ["H", "2i", 0.2644, 0.0307, 0.329], ["H", "2i", 0.3547, 0.0937, 0.0361], ["H", "2i", 0.3594, 0.5866, 0.0774], ["O", "2i", 0.2304, 0.2957, 0.5613], ["O", "2i", 0.4683, 0.1653, 0.7432], ["N", "2i", 0.1105, 0.0788, 0.315], ["N", "2i", 0.2871, 0.2336, 0.7087], ["I", "2i", 0.3638, 0.7217, 0.6847]], "relaxed_in": "r²SCAN+rVV10", "starting_structure": "a measured one from the Crystallography Open Database"}, "ground_state": {"method": "r²SCAN+rVV10", "program": "dft", "energy_above_hull_meV_per_atom": 433, "magnetic_order": "none"}, "notes_on_the_results": {"notes": ["Every transition is moved up by 0.78 eV, which makes the least direct gap 2.38 eV, as in HSE06. The band gap in HSE06 is 2.32 eV, and without phonons nothing is absorbed between the two.", "The transition across r²SCAN+rVV10's least direct gap, at a point near k = (0.34, −0.33, 0.26), is weak: its Kane energy 2|p|²/m is 0.15 eV, as a mean over polarisations. The first transition at that point whose mean Kane energy is 1 eV or more lies 2.60 eV higher. But absorption is strong just above that gap, so the transition across the least direct gap doesn't describe the edge.", "Some polarisation reaches 1 per μm at 2.38 eV, and at 2.49 eV all of them do, a spread of 0.12 eV. The first polarisation lies at 31° from a and the last at 10° from b, 86° apart.", "Up to 9 eV, the mean ε₂, smoothed by 0.1 eV, has 5 peaks, of which the lowest in energy and the most prominent are 2.4 at 2.9 eV, 4.4 at 3.6 eV, 5.3 at 5.6 eV and 3.4 at 7.3 eV.", "The mean index rises by 0.0540 from 656 to 486 nm, for an Abbe number of 22.4, which doesn't count, since the crystal absorbs at or near those wavelengths.", "Sunlight (AM1.5G) offers 8.7 mA/cm² above the band gap of 2.32 eV, of which a film 500 nm thick on a mirror, with no reflection at its front, absorbs 7.3 by direct transitions. With only the radiative loss of a perfect absorber with that gap, a film's efficiency would be 13.5%.", "The remaining notes are on the crystal's structure and ground state.", "In our tests on crystals of molecules, so narrow a gap in r²SCAN+rVV10 was typically 25 to 40% narrower than HSE06's, which may itself be too narrow."]}, "run_times": {"this_property": ["HSE06 single point with band energies (32 atoms, 24 k-points, bands at 7 k-points): 47 s on 16 vCPUs (Intel Xeon).", "r²SCAN+rVV10 single point with independent-particle optics (32 atoms, 48 k-points, 152 bands, k·p interpolation between the k-points): 49 s on 16 vCPUs (Intel Xeon).", "r²SCAN+rVV10 single point with independent-particle optics (32 atoms, 48 k-points, 1 k-point for the optics, 43 empty bands): 20 s on 16 vCPUs (Intel Xeon).", "Together these used 31 vCPU-minutes."]}}